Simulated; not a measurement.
{"formula": "Ca3PtAg2", "space_group": "Cmmm", "property": "relaxed structure and formation energy", "method": {"name": "r²SCAN", "program": "our DFT code", "known_error": "On alloys and other crystals with few anions or none in our tests, it missed measured formation enthalpies by 0.05 eV per atom and volumes by 1.5% on average. Its competing phases and elements may have used any of our builds. Put on one zero, their energies agreed within 0.13 meV per atom in nine of ten, but about one magnetic run in fifty ended in another state."}, "notes": ["A learned potential took the relaxation's first steps, and DFT finished it. No distortion of lower symmetry was looked for, except any that an order of spins or orbitals brings, so the crystal may be unstable against one.", "The values with spin–orbit coupling rest on a further run, with no atom moved. All the others leave it out. In our tests on six compounds, our DFT code and VASP differed by 0.01 eV per atom on average in the coupling's effect on the formation energy.", "The hull is built from a list of measured and predicted phases of these elements, in the same method. Most of those were relaxed by a learned potential and then loosely by DFT, which in a few left the potential's cell as it was.", "In our tests the cohesive energies of 22 transition metals missed by 0.4 eV per atom on average, and a compound carries its elements' errors in proportion.", "The states at the Fermi level are averaged over about 0.1 eV.", "A label such as Ca1 counts that element's sites, in the structure's order.", "The formation energy is relative to fcc Ca, fcc Pt and fcc Ag.", "Our list of phases has no other structure of this formula, so none was compared."], "values": {"formation_energy_eV_per_atom": -0.521, "energy_above_hull_meV_per_atom": 30, "cohesive_energy_eV_per_atom": 3.47, "band_gap_eV": 0.0, "states_at_fermi_level_per_eV_per_atom": 0.59, "unenhanced_sommerfeld_coefficient_mJ_per_K2_per_mol_of_atoms": 1.39, "density_g_per_cm3": 6.26, "volume_Å3_per_atom": 23.46, "magnetic_order": "none", "formation_energy_with_spin_orbit_eV_per_atom": -0.502, "band_gap_with_spin_orbit_eV": 0.0, "states_at_fermi_level_with_spin_orbit_per_eV_per_atom": 0.6, "dimensions_of_bonding": 3, "is_polar": false, "nearest_neighbours_Å": {"Ca–Pt": 3.0, "Ca–Ag": 3.08}, "neighbours": {"Ca1": "2 Pt at 3.00 Å, 6 Ag (2 at 3.08, 2 at 3.16 and 2 at 3.17 Å) and 5 Ca (1 at 3.50 and 4 at 3.64 Å)", "Ca2": "3 Pt (2 at 3.05 and 1 at 3.07 Å), 5 Ag at 3.12 to 3.27 Å and 5 Ca (1 at 3.39, 2 at 3.47 and 2 at 3.64 Å)", "Pt": "8 Ca (2 at 3.00, 4 at 3.05 and 2 at 3.07 Å) and 4 Ag (2 at 3.51 and 2 at 3.65 Å)", "Ag1": "8 Ca (4 at 3.08 and 4 at 3.12 Å), 4 Pt at 3.51 Å and 2 Ag at 3.65 Å", "Ag2": "8 Ca (4 at 3.17 and 4 at 3.27 Å) and 6 Ag (4 at 3.57 and 2 at 3.65 Å)", "Ag3": "8 Ca (2 at 3.15, 2 at 3.16 and 4 at 3.20 Å), 4 Ag (2 at 3.57 and 2 at 3.60 Å) and 2 Pt at 3.65 Å"}, "shortest_distances_of_other_pairs_Å": {"Pt–Pt": 3.74}, "lowest_mixture_of_other_formulas": [{"formula": "Ca2PtAg", "space_group": "P2_1/m", "share_of_atoms": 0.667, "formation_energy_eV_per_atom": -0.675, "structure_is_from": "Alexandria"}, {"formula": "CaAg", "space_group": "Cmcm", "share_of_atoms": 0.333, "formation_energy_eV_per_atom": -0.306, "structure_is_from": "the Materials Project"}], "energy_above_that_mixture_meV_per_atom": 30}, "structure": {"cell": {"a": 5.064, "b": 15.224, "c": 7.303}, "sites": [["Ca", "4k", 0, 0, 0.2399], ["Ca", "8n", 0, 0.3279, 0.2321], ["Pt", "4i", 0, 0.1597, 0], ["Ag", "2b", 0.5, 0, 0], ["Ag", "2c", 0.5, 0, 0.5], ["Ag", "4j", 0, 0.1657, 0.5]], "relaxed_in": "r²SCAN", "before_relaxation": {"source": "a calculated one from the Alexandria database", "space_group": "Cmmm", "cell": {"a": 5.103, "b": 15.273, "c": 7.407}, "sites": [["Ca", "4k", 0, 0, 0.2394], ["Ca", "8n", 0, 0.3278, 0.2313], ["Pt", "4i", 0, 0.1596, 0], ["Ag", "2b", 0.5, 0, 0], ["Ag", "2c", 0.5, 0, 0.5], ["Ag", "4j", 0, 0.1657, 0.5]]}}, "notes_on_the_results": {"notes": ["No lower state came from starting with parallel spins."]}, "run_times": {"relaxation_and_ground_state": ["The learned potential PET-MAD, first guess at the structure, which DFT may not use (12 atoms): 16 s on 4 vCPUs (AMD EPYC).", "Our DFT code, r²SCAN single point, 2 runs (12 atoms): 13 s (144 k-points, light settings) and 27 s (48 k-points, spin-polarised) on 4 vCPUs (AMD EPYC).", "Our DFT code, r²SCAN single point, 3 runs (12 atoms): from 9 s (144 k-points, spin-polarised, light settings) to 10 s (320 k-points) on 16 vCPUs (AMD EPYC), summing to 28 s.", "Our DFT code, r²SCAN relaxation, 2 runs (12 atoms): 12 s (144 k-points, 4 steps) and 22 s (320 k-points, 5 steps) on 16 vCPUs (AMD EPYC).", "Our DFT code, r²SCAN single point with band energies (12 atoms, 160 k-points, bands at 152 k-points): 16 s on 16 vCPUs (AMD EPYC).", "Our DFT code, r²SCAN single point with density of states (12 atoms, 72 k-points, 576-point k-mesh for the density of states): 19 s on 16 vCPUs (AMD EPYC).", "Our DFT code, r²SCAN+SOC single point with density of states (12 atoms, 72 k-points, 576-point k-mesh for the density of states): 54 s on 16 vCPUs (AMD EPYC).", "Together these used 44 vCPU-minutes."]}}